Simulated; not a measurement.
{"formula": "Ca3WO6", "space_group": "R-3", "property": "point defect", "of": {"defect": "interstitial O"}, "method": {"name": "r²SCAN supercell at one k-point, searched from several starting structures in PBEsol, corrected for its size, and set against HSE06's band edges", "program": "VASP 6.6.1, with our DFT code for the band edges and the permittivity, and pydefect 0.10.1 for the correction"}, "notes": ["Charges from +2 to −2 were calculated, in a supercell of 80 atoms whose images lie 11.0 Å apart. There, at one mean-value k-point, away from Γ, VASP relaxed 16 defect structures with PBEsol, and then, with r²SCAN, the best at each charge that the defect held. A relaxation stops, often at its first step in the second functional, once it is predicted to gain under 4 meV more in the first or 8 meV in the second, and that gain is counted. One that runs out of steps may have up to 50 meV left. The size correction (after Kumagai and Oba) uses a static permittivity of 12.3 to 14.2 by axis.", "Each charge's spin was chosen at a k-point that splits degenerate levels, and in PBEsol unless another came close there, so a higher one may be the true one. Only its likeliest places were calculated, so a lower one may have been missed. Only the nearest neighbours are listed, so longer bonds may be left out. In such a compound of W, HSE06's gap may be too wide as well as too narrow, and the levels' depths err with it. The edges' error also passes into the formation energies of charged states, and of those with a shallow or localised carrier.", "The remaining notes are on the crystal's structure and ground state.", "In a wide-gap oxide of Ti, V, Nb, Ta, Mo or W, the gap in r²SCAN is typically 0 to 15% below the measured edge of absorption, by our tests."], "caution": "Some of these results are doubtful; see the notes after them.", "values": {"host_band_gap_eV": 4.88, "stable_charges": [1, 0, -2], "further_charges_may_be_stable": true, "transition_levels": [{"charges": "+1/0", "above_valence_band_eV": 1.46, "below_conduction_band_eV": 3.42}, {"charges": "0/-2", "above_valence_band_eV": 3.06, "below_conduction_band_eV": 1.82}], "formation_energy_with_fermi_level_at_valence_band_top_eV": {"+1": 0.74, "0": 2.2, "-1": 5.34, "-2": 8.31}, "formation_energy_with_fermi_level_in_mid_gap_eV": 2.2, "growth_for_these_energies": {"favours_the_defect": "most", "chemical_potentials_from_elements_at_0_K_eV": {"O": -1.1}, "in_equilibrium_with": ["O₂ gas at 1000 K and 1 bar"]}, "opposite_growth": {"chemical_potentials_from_elements_at_0_K_eV": {"O": -3.79}, "in_equilibrium_with": ["elemental W", "solid CaO from the Materials Project"], "adds_to_formation_energy_eV": 2.69}, "unpaired_electrons": {"+1": 1, "0": 0, "-2": 0}, "capture_of_a_carrier": {"charge_before": -2, "captures": "hole", "zero_phonon_line_eV": 2.97, "relaxation_energy_eV": 1.17, "mean_phonon_energy_meV": 51, "huang_rhys_factor": 23.1, "classical_barrier_to_nonradiative_capture_eV": 0.69, "emission_peak_if_radiative_eV": 1.8, "emission_width_at_300_K_eV": 0.66}}, "structure": {"cell": {"a": 9.358, "c": 10.968}, "sites": [["Ca", "18f", 0.0415, 0.2697, 0.2057], ["W", "3a", 0, 0, 0], ["W", "3b", 0, 0, 0.5], ["O", "18f", 0.0261, 0.1773, 0.896], ["O", "18f", 0.0275, 0.1852, 0.4039]], "relaxed_in": "r²SCAN", "starting_structure": "a calculated one from the Alexandria database"}, "ground_state": {"method": "r²SCAN", "program": "our DFT code", "energy_above_hull_meV_per_atom": 0, "magnetic_order": "none"}, "notes_on_the_results": {"notes": ["Aligned by the mean electrostatic potential, HSE06's valence-band top lies 0.71 eV below r²SCAN's, and its conduction-band bottom 0.45 eV above r²SCAN's, whose gap is 3.71 eV with the supercell's settings. These values leave out spin–orbit coupling, which narrows the ground state's gap by 0.07 eV. Unless it is said below, a deep level stays put while those edges move, so its depth changes by that edge's shift.", "The level (0/−2) takes more than one electron at once, but there the charge −1 lies 0.09 eV higher, so near that a negative U isn't shown.", "At a charge of −2, it has 4 Ca at 2.17 to 2.22 Å and 3 O at 2.50 to 2.62 Å. At a charge of 0, it has 1 O at 1.48 Å. At a charge of +1, with one unpaired electron and 83% of the atoms' spin on two O, it has 1 O at 1.36 Å. At a charge of +2, it has 1 O at 1.37 Å.", "From its element at 0 K, whatever else that would form, it costs 1.10 eV less.", "At a charge of −2 the defect can capture a hole from the valence-band top, which frees 2.97 eV. The atoms then move, by 2.9 amu^½ Å in mass-weighted distance, and give 1.17 eV to phonons, so the emission peaks at 1.80 eV. Of that relaxation, 0.36 eV is the correction for the cell's size, mostly for the ions' polarisation beyond it. The motion and its forces are only those within the cell. By the forces that set off that motion, the phonons' mean energy is 51 meV, and so the Huang–Rhys factor is 23. That makes the band 0.57 eV wide at half its height in the cold, and 0.66 eV at 300 K. The two states' parabolas cross 0.69 eV up, which is the classical barrier to capture without light. Any error in HSE06's gap passes into these energies. This capture is at the level (−1/−2), 2.97 eV above the valence-band top and 1.91 eV below the conduction-band bottom. That isn't among the levels above, since the state at a charge of −1 misses being stable by 0.09 eV where it comes nearest. In that state, with one unpaired electron and 71% of the atoms' spin on one O, it has 3 O at 2.15 to 2.58 Å and 4 Ca at 2.21 to 2.60 Å. Stiff modes rule the phonons' mean energy, so the Huang–Rhys factor is a lower bound. The hole is taken from its band's edge, though by this method it first traps itself in this crystal, by 0.87 eV, which would lower the zero-phonon line by as much. In our tests in GaN, this method's emission peaks were 0.15 to 0.9 eV too low.", "At a charge of +2, but for the move of the valence-band top to HSE06's, holes are bound hardly more deeply than in the perfect crystal, if at all, and may lie on the host. So that charge isn't counted. Whether a charge more positive than +1 is stable isn't known, since that turns on an energy that this method can't give.", "These numbers aren't settled, and are only for information. With the Fermi level at the valence-band top, the formation energy came out at 0.57 eV at a charge of +2. Counted from the valence-band top, the runs put the level (+2/+1) at 0.17 eV.", "O₂ is taken as no richer than at 1000 K and 1 bar, and all else is at 0 K. With the Fermi level less than 0.72 eV below the conduction-band bottom its energy is below zero, so it would form until it had pushed the Fermi level back."], "on_the_method": {"known_error": "This sort of defect wasn't checked systematically, but donors' levels deeper than 0.1 eV were 0.4 eV from measured ones on average, and anion vacancies' 0.6 eV; formation energies were 0.5 eV off for Schottky and Frenkel pairs, nearly all in halides, and a like calculation of neutral oxygen vacancies was 0.8 eV off."}}, "run_times": {"this_property": ["Our DFT code, r²SCAN single point (20 atoms, 54 k-points): 12 s on 4 vCPUs (AMD EPYC).", "Our DFT code, HSE06 single point with band energies (20 atoms, 3×3×3 k-mesh, bands at 2 k-points): 48 s on 16 vCPUs (AMD EPYC).", "Our DFT code, r²SCAN single point with band energies (20 atoms, 81 k-points, bands at 4 k-points): 12 s on 4 vCPUs (AMD EPYC).", "Our DFT code, r²SCAN DFPT Γ-point phonons, permittivity and Born charges with their ground state (20 atoms, 54 k-points, further k-points of its own for the field's response): 42 s on 16 vCPUs (AMD EPYC).", "pydefect, finite-size charge corrections, 17 runs: 2 to 4 s each on 4 vCPUs (Intel Xeon), summing to 44 s.", "Its runs, timed or not, include those on the perfect crystal, and any on an element, but not those behind its hull of competing phases."]}}